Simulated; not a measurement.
{"formula": "HgIr2O6", "space_group": "C2/m", "property": "magnetic ordering temperature, exchange couplings and magnons", "method": {"name": "r²SCAN linear response, with a classical Monte Carlo", "program": "The DFT code and UppASD 6.0.2"}, "notes": ["The spins are turned slightly, with all the electrons free to relax, and the energy is mapped on E = −Σ J e·e over pairs of unit vectors, so a positive J favours parallel spins.", "The Curie–Weiss temperature is much rougher than an ordering temperature, and can have the wrong sign where couplings compete.", "A coupling's neighbours are the number of such pairs that an atom of its first site has, on average.", "With the same couplings, quantum spins S would have mean-field and Curie–Weiss temperatures (S + 1)/S times as large as these classical ones.", "An element's sites are numbered as they come in the structure.", "The values leave out spin–orbit coupling.", "The remaining notes are on the crystal's structure and ground state.", "With spin–orbit coupling a gap in r²SCAN is usually too narrow, so it needn't be nearer the real one than the gap without.", "The magnetic orders were compared without spin–orbit coupling, which is strong on Ir, and can change which is lowest.", "r²SCAN can choose the wrong magnetic order, or give one to a crystal that really has none."], "caution": "Some of these results are doubtful; see the notes after them.", "structure": {"cell": {"a": 5.178, "b": 9.221, "c": 4.807, "beta": 93.58}, "sites": [["Hg", "2a", 0, 0, 0], ["Ir", "4h", 0, 0.3346, 0.5], ["O", "4i", 0.3631, 0, 0.276], ["O", "8j", 0.1985, 0.1851, 0.7137]], "relaxed_in": "r²SCAN", "starting_structure": "a calculated one, made by putting other elements into a structure from the Materials Project or the Crystallography Open Database and relaxing it with the learned potential PET-OMat"}, "values": {"neel_temperature_K": 300, "mean_field_temperature_K": 525, "curie_weiss_temperature_K": 102, "model_keeps_the_order": true, "magnon_bandwidth_meV": 337, "fastest_magnon_speed_km_per_s": 50, "slowest_magnon_speed_km_per_s": 16, "mean_spins_with_what_they_induce_μB": {"Ir": 1.53}, "chief_couplings": [{"pair": "Ir–Ir", "distance_Å": 3.02, "neighbours": 2, "spins": "parallel", "J_meV": 50.6}, {"pair": "Ir–Ir", "distance_Å": 3.05, "neighbours": 1, "spins": "opposed", "J_meV": 5.0}, {"pair": "Ir–Ir", "distance_Å": 4.81, "neighbours": 2, "spins": "opposed", "J_meV": -1.4}, {"pair": "Ir–Ir", "distance_Å": 5.18, "neighbours": 2, "spins": "parallel", "J_meV": -9.5}, {"pair": "Ir–Ir", "distance_Å": 6.01, "neighbours": 2, "spins": "opposed", "J_meV": -24.0}, {"pair": "Ir–Ir", "distance_Å": 6.17, "neighbours": 1, "spins": "opposed", "J_meV": -8.3}, {"pair": "Ir–Ir", "distance_Å": 9.03, "neighbours": 4, "spins": "opposed", "J_meV": 3.0}]}, "ground_state": {"method": "r²SCAN", "program": "dft", "energy_above_hull_meV_per_atom": 92, "magnetic_order": "antiferromagnetic"}, "notes_on_the_results": {"notes": ["In this calculation it is an insulator, with a gap of 0.17 eV. That is judged on a k-mesh, between whose points so narrow a gap may close. The moment on O2 (0.27 μB) counts as induced, and not as a spin. Induced moments are by Hirshfeld's partitioning.", "All of one atom's couplings add up to: Ir +136 meV. In such a sum each counts as positive where it favours this order. The model fades them out between 7 and 14 Å, and each sum is of the faded ones, though the chief couplings are given whole. In the model, parallel spins lie 55 meV per spin above this order, with the structure held.", "In the model this order is stable against every small turn, so no spiral, canting or other order lies lower.", "The magnons are from linear spin-wave theory without anisotropy. The highest magnons lie above this calculation's gap of about 0.17 eV, though the theory assumes that they lie far below the electrons' own excitations. So their bandwidth may be far too high.", "The response is on a k-mesh of 147 points, with a smearing of 0.05 eV. The DFT code warned that this smearing is too wide for a gap on that mesh, so the couplings may be far from those at 0 K.", "Moments on 4d and 5d elements, here Ir, often shrink when they're turned far, which this model leaves out.", "The remaining notes are on the crystal's structure and ground state.", "The crystal's relaxation began in space group P-31m with 9 atoms in the primitive cell, and didn't keep that symmetry.", "Without a U, the gap in r²SCAN of a compound with moments on an open d shell can be several times too narrow.", "By the formula's charges, its Ir has four 5d electrons, and in an octahedron spin–orbit coupling usually leaves such an ion with no moment (J = 0). So the real crystal may well have no moments on Ir, and no order of them. In our tests K₂OsBr₆ and Ba₂YIrO₆ kept their moments even with the coupling, though both are really non-magnetic (Warzanowski et al., doi:10.1103/PhysRevB.108.125120, 2023; and Hammerath et al., arXiv:1707.06027, 2017)."]}, "run_times": {"this_property": ["r²SCAN single point (18 atoms, 75 k-points, spin-polarised, light settings): 7 s on 16 vCPUs (Intel Xeon).", "r²SCAN single point with exchange couplings (18 atoms, 147 k-points, spin-polarised): 2.0 min on 16 vCPUs (Intel Xeon).", "UppASD, classical Heisenberg Monte Carlo temperature scan with the model's ground state and spin waves (4 spins and 378 couplings per cell, supercells of some thousands of spins): 2.1 min on 2 vCPUs (AMD EPYC).", "Together these used 39 vCPU-minutes."]}}